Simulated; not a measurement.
{"formula": "Ni2IrSn4", "space_group": "R-3m", "property": "orbital make-up of the electronic states", "method": {"name": "r²SCAN, with Löwdin's projections of the states", "program": "our DFT code", "known_error": "In our tests on 61 crystals, our DFT code and VASP agreed within 0.05 eV on a centre and 1 point on a share nine times in ten, but another choice of orbitals often changes a share by 10 to 60% of itself, and typically moves a centre by 0.1 eV, or by 0.3 for an early metal's d and 0.7 for a metal's p."}, "notes": ["Our DFT code projects the states on free atoms' orbitals, made orthogonal by Löwdin's method, and our own script averages over energy, so counts and shares are approximate.", "A shell's centre is the mean energy of the middle 80% of its filled states, over all its element's atoms, and its marks are the means around their 10% and 90% points. Its count includes its share of the bonds, so a formally empty shell has one too.", "Energies are from the Fermi level, and states are counted down to −12 eV, or −17 for Sn 5s and Sn 5p. A shell may have gaps between its marks, so its centre is a mean and needn't be a level. Weight in a distant band can pull a mark far out, and the centre too.", "Densities of states are of both spins, and are converged to about 5%, except beside narrow peaks and in dips. Those at the Fermi level are averaged over about 0.1 eV, so beside a steep edge they take in its tail.", "The rest of the states lies in shells that aren't named, such as most elements' outer s, or in no orbital, as between the atoms. Most metals' empty p shells aren't projected on, so their neighbours' counts and shares take in part of that weight.", "These states are calculated without spin–orbit coupling, which would split Ir 5d and Sn 5p."], "structure": {"cell": {"a": 4.117, "c": 27.115}, "sites": [["Ir", "3a", 0, 0, 0], ["Ni", "6c", 0, 0, 0.0973], ["Sn", "6c", 0, 0, 0.1998], ["Sn", "6c", 0, 0, 0.3807]], "relaxed_in": "r²SCAN", "starting_structure": "a guess, made by putting other elements into a known structure and scaling its cell"}, "values": {"filled_shells": {"Ir 5d": {"electrons_per_atom": 8.2, "centre_eV": -2.61, "lower_mark_eV": -4.7, "upper_mark_eV": -0.9}, "Ni 3d": {"electrons_per_atom": 8.9, "centre_eV": -2.0, "lower_mark_eV": -3.4, "upper_mark_eV": -1.0}, "Sn 5s": {"electrons_per_atom": 1.5, "centre_eV": -7.57, "lower_mark_eV": -10.3, "upper_mark_eV": -2.7}, "Sn 5p": {"electrons_per_atom": 2.6, "centre_eV": -3.66, "lower_mark_eV": -8.0, "upper_mark_eV": -0.9}}, "states_at_the_fermi_level_per_eV_per_atom": 0.37, "mean_states_per_eV_per_atom_in_ranges_from_the_fermi_level": {"−1.5 to 0 eV": 0.86, "−0.3 to 0 eV": 0.39, "0 to 0.3 eV": 0.35, "0 to 1.5 eV": 0.36}, "shares_at_the_fermi_level_percent": {"Sn 5p": 37, "Ni 3d": 32, "Ir 5d": 17, "Sn 5s": 8, "the rest": 6}, "states_at_the_fermi_level_per_eV_per_atom_of_its_element": {"Ir 5d": 0.44, "Ni 3d": 0.41, "Sn 5s": 0.053, "Sn 5p": 0.24}}, "ground_state": {"method": "r²SCAN", "program": "our DFT code", "energy_above_hull_meV_per_atom": 56, "magnetic_order": "none"}, "notes_on_the_results": {"notes": ["Within 1.5 eV of the Fermi level the density of states, per eV and atom and averaged over about 0.1 eV, is highest (1.62) at −1.45 eV. Within 1.5 eV of the Fermi level it is lowest (0.31) at +0.50 eV.", "The remaining notes are on the crystal's structure and ground state.", "Another structure of this formula, one from Alexandria in space group C2/m, lies 12 meV per atom below the crystal."]}, "run_times": {"this_property": ["Our DFT code, r²SCAN single point with density of states (7 atoms, 10×10×10 k-mesh, 19×19×19 k-mesh for the density of states): 42 s on 16 vCPUs (Intel Xeon)."]}}